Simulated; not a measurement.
{"formula": "Ca2Ir4GaP3", "space_group": "P-4m2", "property": "Mössbauer parameters", "of": {"nucleus": "193Ir"}, "method": {"name": "r²SCAN", "program": "dft", "known_error": "These runs use's own PAW data, which differ from the ground state's."}, "notes": ["Spin–orbit coupling is left out, which can move the gradients at and beside Ir. In our tests it moved some heavy elements' by next to nothing, and Bi's in Bi₂Se₃ by over half."], "caution": "Some of these results are doubtful; see the notes after them.", "values": {"sites": {"Ir1": {"isomer_shift_mm_per_s": -0.79, "quadrupole_splitting_mm_per_s": -0.11, "Vzz_1e21_V_per_m2": -0.72, "asymmetry": 0, "Vzz_axis": "along c"}, "Ir2": {"isomer_shift_mm_per_s": -0.74, "quadrupole_splitting_mm_per_s": 0.42, "Vzz_1e21_V_per_m2": 2.75, "asymmetry": 0, "Vzz_axis": "along c"}, "Ir3": {"isomer_shift_mm_per_s": 0.87, "quadrupole_splitting_mm_per_s": 3.88, "Vzz_1e21_V_per_m2": 25.2, "asymmetry": 0.03, "Vzz_axis": "at right angles to c"}}, "mean_isomer_shift_mm_per_s": 0.05}, "structure": {"cell": {"a": 4.063, "c": 9.909}, "sites": [["Ca", "2g", 0, 0.5, 0.2519], ["Ir", "1a", 0, 0, 0], ["Ir", "1b", 0.5, 0.5, 0], ["Ir", "2g", 0, 0.5, 0.6367], ["Ga", "1c", 0.5, 0.5, 0.5], ["P", "1d", 0, 0, 0.5], ["P", "2g", 0, 0.5, 0.8662]], "relaxed_in": "r²SCAN", "starting_structure": "a calculated one from the Alexandria database"}, "ground_state": {"method": "r²SCAN", "program": "dft", "energy_above_hull_meV_per_atom": 67, "magnetic_order": "none"}, "notes_on_the_results": {"notes": ["The parameters are for atoms at rest. Velocities are for the γ ray of 73 keV. The splitting has the sign of eQVzz, for the ground level's tabulated quadrupole moment Q of +751 mb (Stone, IAEA, INDC(NDS)-0833, 2021). A site's number counts its element's sites in the structure's order.", "At Ir1, a coarser mesh of k-points changes the quadrupole splitting by 0.01 mm/s.", "By Löwdin's projections in the DFT code, Ir1's d orbitals hold 8.10 electrons, and dxy + dx²−y² − (dxz + dyz)/2 − dz² is −0.28, with z along the axis of Vzz; Ir2's d orbitals hold 8.09 electrons, and dxy + dx²−y² − (dxz + dyz)/2 − dz² is −0.18, with z along the axis of Vzz; Ir3's d orbitals hold 8.17 electrons, and dxy + dx²−y² − (dxz + dyz)/2 − dz² is −0.04, with z along the axis of Vzz. These counts move charge from anions to cations, so they compare only between sites with like neighbours, and to about 0.03 electron. A positive imbalance makes Vzz more positive, but uneven p orbitals, which aren't counted, often outweigh it.", "The isomer shift is against Ir metal, from the density at the nucleus by a straight line that is fitted to the measured shifts of 7 sites. So few sites make the known error itself unsure, and five of them are complex ions, which we calculated in salts of our own choice."]}, "run_times": {"this_property": ["r²SCAN single point with electric field gradients (10 atoms, 2,352 k-points): 2.5 min on 4 vCPUs (Intel Xeon).", "r²SCAN single point with electric field gradients on a coarser k-mesh as a check (10 atoms, 1,152 k-points): 89 s on 4 vCPUs (Intel Xeon).", "r²SCAN single point (10 atoms, 576 k-points): 46 s on 4 vCPUs (Intel Xeon).", "Together these used 19 vCPU-minutes."]}}